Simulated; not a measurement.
{"formula": "BiSb3Te6", "space_group": "R3m", "property": "lattice thermal conductivity", "of": {"temperature_K": 600}, "method": {"name": "the phonons' Boltzmann equation with three-phonon, four-phonon and isotope scattering, and wave-like tunnelling between branches, on forces from r²SCAN+rVV10", "program": "The DFT code, phono3py 4.13 and FourPhonon 1.3, with our own scripts for the force constants", "known_error": "Our test against measurement left out runs that failed such a check."}, "notes": ["Bi and Sb are ordered here on sites with like surroundings, over which a real sample may mix them at random. The conductivity is the ordered model's. Scattering by disorder is left out, so the disordered alloy's may be several times lower, above all where it mixes unlike masses.", "An element's sites are numbered in the order in which the structure lists them.", "Wavevectors q are in the reciprocal axes of the conventional cell.", "The vibrations are calculated without spin–orbit coupling, which can shift them with such heavy atoms.", "The remaining notes are on the crystal's structure and ground state.", "The ground state's two gaps alone don't show whether spin–orbit coupling has inverted the bands.", "Without spin–orbit coupling, the gap in r²SCAN+rVV10 of a compound of Pb, Bi or Po can be far wider than the real one, as it is in PbTe and Bi₂Te₃.", "With spin–orbit coupling a gap in r²SCAN+rVV10 is usually too narrow, unless the bands are inverted, so it needn't be nearer the real one than the gap without."], "caution": "Some of these results are doubtful; see the notes after them.", "values": {"conductivity_W_per_m_K": null}, "structure": {"cell": {"a": 4.31, "c": 62.267}, "sites": [["Bi", "3a", 0, 0, 0], ["Sb", "3a", 0, 0, 0.1034], ["Sb", "3a", 0, 0, 0.4999], ["Sb", "3a", 0, 0, 0.6017], ["Te", "3a", 0, 0, 0.1937], ["Te", "3a", 0, 0, 0.2999], ["Te", "3a", 0, 0, 0.4097], ["Te", "3a", 0, 0, 0.6949], ["Te", "3a", 0, 0, 0.8017], ["Te", "3a", 0, 0, 0.9081]], "relaxed_in": "r²SCAN+rVV10", "starting_structure": "a calculated one from the Materials Project"}, "ground_state": {"method": "r²SCAN+rVV10", "program": "dft", "energy_above_hull_meV_per_atom": 0, "magnetic_order": "none"}, "notes_on_the_results": {"notes": ["The conductivity isn't settled, since much of the heat would pass by tunnelling between modes, which this method overestimates in a crystal of weakly bound layers, chains or molecules.", "The solution itself came to 0.70 W/(m K), as a mean over directions. That and the figures below may be far off, and count as no values. The force constants were fitted to the forces in 142 randomly displaced supercells, with Born charges found by perturbation theory with r²SCAN.", "By direction, the solution came to 0.90 W/(m K) in the plane of a and b, and 0.31 along c. The lowest isn't settled, since much of it is tunnelling between modes, which this method overestimates across weakly bound layers or chains.", "The heat capacity is 1.24 MJ/(m³ K). In displacements as large as classical thermal motion's, the cubic forces are 30% of the harmonic ones. The strongest bonds set that figure, which says little of a loosely held atom. Over all the modes, most of which carry little heat, the phonons' widths are on average 7.8% of their frequencies. Four-phonon collisions make 14% of the scattering of those that carry the heat.", "Half of the heat is carried by phonons below 27 cm⁻¹, and nine tenths below 93, in a spectrum that reaches 170. Half is carried by free paths of over 8.1 nm, in modes that hold 1.8% of the heat capacity. Half is carried by phonons that are faster than 1.3 km/s, and half by those that live longer than 6.0 ps. These medians follow whichever modes still carry the heat, so more scattering can raise them.", "By frequency, in steps of 20 cm⁻¹ from zero, the shares of the heat are 29, 39, 13, 6, 4 and 5%, with 4% above 120. By branch, counted from the lowest at each wavevector, the first 6 carry 20, 15, 11, 7, 17 and 7%, and the other 24 together 23%.", "These are the 8 modes with the largest shares of the heat on this mesh of 1,089 wavevectors, each with its number of equivalent wavevectors, its frequency, speed and lifetime, and their joint share: branch 5 at q = (0, 1/11, 1/3), ×6, 24 cm⁻¹, 2.6 km/s, 11 ps, 2.3%; branch 3 at q = (0, 0, 1/3), ×2, 4 cm⁻¹, 2.2 km/s, 310 ps, 2.2%; branch 5 at q = (0, 1/11, 2/3), ×6, 24 cm⁻¹, 2.5 km/s, 12 ps, 2.0%; branch 5 at q = (1/11, 0, 0), ×6, 25 cm⁻¹, 2.5 km/s, 9.7 ps, 2.0%; branch 1 at q = (1/11, 0, 1/3), ×6, 12 cm⁻¹, 1.7 km/s, 19 ps, 1.8%; branch 1 at q = (1/11, 0, 0), ×6, 13 cm⁻¹, 1.9 km/s, 15 ps, 1.7%; branch 5 at q = (0, 1/11, 1), ×6, 25 cm⁻¹, 2.3 km/s, 12 ps, 1.4%; branch 1 at q = (1/11, 0, 2/3), ×6, 12 cm⁻¹, 1.4 km/s, 25 ps, 1.4%. The modes nearest Γ also stand for the longer waves that the mesh misses, so their shares, and those of the lowest frequencies, depend on the mesh.", "It would be 14% higher without four-phonon scattering, the same with one isotope of each element, and 1% lower by relaxation times, which treat every collision as resisting the flow. Tunnelling between modes gives 31% of it, or 0.21 W/(m K), which is left out of the shares of the heat above. In grains of 100 nm, whose walls scatter every phonon, it is 0.64 W/(m K), or 91% as much. Of the heat in those grains, tunnelling aside, half is carried below 28 cm⁻¹ and nine tenths below 99, and the lowest three branches carry 44%. Tunnelling isn't calculated again for the mean values without four-phonon scattering, with one isotope of each element and in grains, but is held at 0.21 W/(m K).", "By the fitted force constants, the lowest optical mode at Γ is 16 cm⁻¹, moving the atoms mostly perpendicular to c, with 46% of its kinetic energy on Te, 37% on Sb (14% on Sb1 and 14% on Sb2) and 17% on Bi; and the lowest mode of the waves that double the cell, at q = (0, 0, 3/2), is 11 cm⁻¹, moving the atoms mostly perpendicular to c, with 49% of its kinetic energy on Te (13% on Te4 and 12% on Te2), 26% on Bi and 25% on Sb (14% on Sb3). Under 40 cm⁻¹ the fit can be off by tens of cm⁻¹, and can hide a weak instability.", "At 600 K its phonons are strongly damped. Heat then also shifts their frequencies, which is left out, and can change the value by a third or more.", "A separate calculation of its harmonic spectrum, by frozen waves, found no imaginary mode at its own wavevectors."]}, "run_times": {"this_property": ["Drawing of randomly displaced supercells: 1 s on 4 vCPUs (Intel Xeon).", "r²SCAN+rVV10 single point, 50 runs: from 22 s (30 atoms, 32 k-points) to 3.0 min (50 atoms, 24 k-points) on 16 vCPUs, summing to 54 min.", "r²SCAN+rVV10 single point, 28 runs: from 4 s (40 atoms, 18 k-points) to 5 s (50 atoms, 24 k-points) on one H100 GPU, summing to 2.0 min.", "r²SCAN+rVV10 single point, 68 runs: from 50 s (30 atoms, 36 k-points) to 8.0 min (30 atoms, 48 k-points) on 4 vCPUs, summing to 2.2 h.", "r²SCAN DFPT permittivity and Born charges with their ground state (10 atoms, 169 k-points, further k-points of its own for the field's response): 1.8 min on 16 vCPUs (AMD EPYC).", "phono3py and FourPhonon, phonon Boltzmann transport with three-phonon scattering and randomly sampled four-phonon processes, after a fit of force constants to given forces (10 atoms, 1,089 three-phonon q-points): 5.0 min on 16 vCPUs (AMD EPYC).", "Together these used 25 vCPU-hours and 2.0 min of an H100."]}}